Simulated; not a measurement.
{"property": "capture of carriers at a defect's level", "host": "polar orthorhombic HfO₂", "formula": "HfO2", "space_group": "Pca2_1", "defect": "La on a site of Hf", "symbol": "La_Hf", "level": "(0/-1)", "series": ["Capture at the levels of La_Hf in polar orthorhombic HfO₂", "Capture at the (0/-1) level of La_Hf in polar orthorhombic HfO₂, alone and with a neighbouring defect", "Capture at the (0/-1) level of defects on a site of Hf in polar orthorhombic HfO₂", "Capture at the (0/-1) level of La on a cation's site, in several hosts"], "method": "Every value is calculated by DFT, and not measured, in our plane-wave PAW DFT code. Each is under its method's name: the screened hybrid HSE06; DD-r²SCAN, which is r²SCAN with a share of 1/ε∞ = 0.212 of unscreened exact exchange; the middle-range hybrid HISS; or plain r²SCAN, whose gap is too narrow. The cell has 144 sites, on r²SCAN's lattice, with one mean-value k-point and smooth cutoffs centred on 510 eV (HSE06 and HISS) and 540 eV (DD-r²SCAN and r²SCAN). Each charge's start came from a search of many sites, shapes and spins in r²SCAN and HSE06, on an earlier build. HSE06 relaxed those starts. To find two states that a downhill path joins, one charge's structure is then given the other charge and relaxed. Each method relaxed both states at those spins, and followed each along the line through the minima, with closed shells kept unpolarised. Lower electronic states were searched for at both minima's structures, and not at the other points. The points take a looser SCF tolerance than the default, which moved a test's energy by under 0.2 meV. Where the carrier leaves its orbital on the defect, the difference of the two curves is extended as a straight line. Levels have Kumagai and Oba's correction (Phys. Rev. B 89, 195205), and count from that method's own band edges. The ions beyond the cell are added, as a second vibration that a point charge displaces, to the relaxation energies, Huang–Rhys factors, light, barriers and cross-sections. Cross-sections follow Alkauskas, Yan and Van de Walle (Phys. Rev. B 90, 075202), on each method's anharmonic curves. All take HSE06's electron–phonon coupling with the bands within 26 meV of the edge, uncorrected for the cell's charge, and a point charge's Sommerfeld factor at HSE06's harmonic mean mass. That analysis is by our own code. There is no spin–orbit coupling, dispersion term, vibrational entropy or narrowing of the gap by vibrations.", "lab_check": {"result": "This kind missed most of the marks that were set before it was compared with measurements. Only its levels passed. The figures are HSE06's, mostly for Si, Ge and GaN, and no gate oxide or silicon nitride was checked.", "levels": "Passed in HSE06 and DD-r²SCAN, and missed in the other two. 55 of 57 were found, and missed by 0.13 eV on average (10% of the gap), and by up to 0.67. DD-r²SCAN's missed by 0.13, HISS's by 0.18 and r²SCAN's by 0.28. Differences within a host missed by 0.14 eV, which is 90% of their mean size, though those over 0.2 eV had the right sign in 93% of pairs. The only three in oxides (Ga₂O₃ and ZnO) were all about 0.4 eV too shallow (34 to 71% of their depth). HSE06's gaps of GaN and AlN are 8% too narrow, and the other hybrids' 5 to 16% too wide. Oxides' gaps may be further off.", "relaxation_energies": "Missed. 20 were too large by 0.17 eV on average (53% of the measured mean), as an offset and not a factor, and the other hybrids' were larger still. In GaN about 0.07 eV of that comes from how the measured ones are defined. Changes within a host were good to 28%, and those over 0.1 eV had the right sign in 96% of pairs. Ten phonon energies were 37% too low, largely as they leave out the ions beyond the cell.", "light": "Missed. All 16 energies were too low, by 0.45 eV on average (17%; DD-r²SCAN's missed by 12% and HISS's by 11%) and by up to 1.3 in ZnO, though changes over 0.2 eV within a host all had the right sign. Ten widths in GaN were within 11% on average, but their order was unreliable.", "cross_sections": "Missed badly. 30 of 44 got a value. The 16 that release under three times their relaxation energy were off by a median factor of 10, and by up to 10⁵. The other 14 were off by a median factor of about 6,000, and by up to 10¹⁰ or more, nearly all too low, as were all 7 at attractive centres.", "barriers": "Missed. The cross-sections' own had a value for only 11, which missed by 0.02 eV on average, or as much as their size. Of the 16 classical barriers on the curves, 8 were under 0.1 eV, and the rest were 0.12 to 2.3 eV. So a high barrier or a small cross-section here doesn't show that the real capture is slow."}, "known_error": "A random sample, of 69 levels of 25 defects, was repeated in HSE06 in a cell about twice as large, at one k-point. In gaps over 2 eV the levels moved by 0.3% of the gap on average, the relaxation energies by 1.5% of their mean and the barriers by 5% of theirs. In narrower gaps those were 1.3%, 7% and 27%, the last mostly in a few cases. Cross-sections typically moved under twofold, but at worst by over 10⁵ (in Ge). By the later, fuller set of those repeats, about one in nine distances between the minima, and one in seven Huang–Rhys factors, moved by 10% or more. Searching 26 crossings in all coordinates changed their barriers by about 20% of their mean, and lowered 5 by over 0.1 eV. In a small cell, VASP's HSE06 repeated 172 sums of the two relaxation energies to 0.3% of their mean in the wider gaps, and to 0.5% in the narrower. In one more it ended in another electronic state, and was 55% higher. A barrier that rests on an extended curve is rough. Searching 61 defects again, with three times the random moves, found a lower state at 7 of their 183 stable charges (4%).", "definitions": "Q is the mass-weighted distance along the straight line from the higher charge's minimum (x = 0) to the lower's (x = 1). A charge's relaxation energy is its energy at the other's structure above its own minimum. Its phonon energy is from the cell's curvature along Q about that minimum, and its Huang–Rhys factor counts the phonons in its relaxation. A barrier on the curves is the least classical energy at which the two states meet, with the carrier at its band's edge. Tunnelling or a crossing off the line can make a real activation energy far lower, and a repulsive centre's field adds to it. Marcus's is (released − λ)²/4λ, for the mean relaxation energy λ, where the two are within twofold. A capture is inverted if it releases more than the final charge's relaxation energy. Light's energies are vertical ones, between the level and that band's edge. They're given where they lie in the gap and both charges keep the carrier on the defect, and don't show that it glows. A width is at half height, for a Gaussian. It takes one vibration along the line for all those in the cell, and so is narrower than they would give wherever soft and stiff ones both take part. A cross-section is for direct capture by many phonons alone, into one final structure, and is the coefficient over √(3kT/m), with the density-of-states mass. It leaves out capture through excited or hydrogen-like states, other vibrations, Auger capture and light, so a real one can be far larger. The carrier is taken to be in its band, though many oxides trap holes by themselves. A host's atom between the sites, with an empty site beside it, has sometimes just swung aside by about 1 Å, with its bonds whole. A small v is a vacancy.", "notes_with_values_in_HSE06_unless_they_name_another_method": ["Some of these results are doubtful; see the notes after them."], "band_gap_eV": {"HSE06": 6.09, "DD-r²SCAN": 6.88, "HISS": 6.97, "r²SCAN": 4.94}, "level_above_valence_band_eV": {"HSE06": 0.76, "DD-r²SCAN": 1.16, "HISS": 1.19, "r²SCAN": 0.16}, "distance_between_the_minima_u½Å": {"HSE06": 3.23, "DD-r²SCAN": 3.24, "HISS": 3.29, "r²SCAN": 2.76}, "longest_move_of_an_atom_Å": {"HSE06": 0.23, "DD-r²SCAN": 0.24, "HISS": 0.24, "r²SCAN": 0.2}, "part_of_each_relaxation_energy_from_ions_beyond_the_cell_eV": 0.29, "states": [{"charge": 0, "net_spin_μB": 1, "structure_in_HSE06": "One La lies on a 7-fold site of Hf, with 8 O at 2.29 to 2.97 Å.", "relaxation_is_a_rough_one_from_an_extended_curve_in": "HSE06, DD-r²SCAN and r²SCAN", "relaxation_energy_eV": {"HSE06": 1.06, "DD-r²SCAN": 1.18, "HISS": 1.29, "r²SCAN": 0.69}, "phonon_energy_meV": {"HSE06": 28, "DD-r²SCAN": 29, "HISS": 31, "r²SCAN": 22}, "Huang_Rhys_factor": {"HSE06": 31.0, "DD-r²SCAN": 34.0, "HISS": 36.0, "r²SCAN": 21.0}}, {"charge": -1, "net_spin_μB": 0, "structure_in_HSE06": "One La lies on a 7-fold site of Hf, with 8 O at 2.21 to 2.99 Å.", "relaxation_energy_eV": {"HSE06": 1.55, "DD-r²SCAN": 1.61, "HISS": 1.71, "r²SCAN": 1.13}, "phonon_energy_meV": {"HSE06": 31, "DD-r²SCAN": 31, "HISS": 32, "r²SCAN": 30}, "Huang_Rhys_factor": {"HSE06": 44.0, "DD-r²SCAN": 45.0, "HISS": 48.0, "r²SCAN": 32.0}}], "electron_capture": {"reaction": "La_Hf(0) + e⁻ → La_Hf(-1)", "centre": "neutral", "energy_released_eV": {"HSE06": 5.33, "DD-r²SCAN": 5.72, "HISS": 5.78, "r²SCAN": 4.78}, "barrier_rests_on_an_extended_curve_in": "HSE06, DD-r²SCAN, HISS and r²SCAN", "Marcus's_barrier_eV": {"HSE06": "over 2.5", "DD-r²SCAN": "over 2.5", "HISS": "over 2.5", "r²SCAN": "over 2.5"}, "emitted_light_eV": {"HSE06": 3.78, "DD-r²SCAN": 4.11, "HISS": 4.06, "r²SCAN": 3.65}, "its_width_at_0_K_eV": {"HSE06": 0.63, "DD-r²SCAN": 0.64, "HISS": 0.66, "r²SCAN": 0.57}, "doubts_on_the_cross_section": "In HSE06 the capture releases over three times its relaxation energy, where one vibration gives far too little, and other routes usually take over.", "direct_multiphonon_cross_section_at_300_K_cm²": {"HSE06": "under 1e-24", "DD-r²SCAN": "under 1e-24", "HISS": "under 1e-24", "r²SCAN": "under 1e-24"}, "in_HSE06": {"coupling_eV_per_u½Å": 0.022, "coupling_taken_at": "La_Hf(0)", "Sommerfeld_factor_at_300_K": 1.0}}, "hole_capture": {"reaction": "La_Hf(-1) + h⁺ → La_Hf(0)", "centre": "attractive", "energy_released_eV": {"HSE06": 0.76, "DD-r²SCAN": 1.16, "HISS": 1.19, "r²SCAN": 0.16}, "barrier_rests_on_an_extended_curve_in": "HSE06, DD-r²SCAN and r²SCAN", "barrier_on_the_curves_eV": {"HSE06": 0.03, "DD-r²SCAN": 0.0, "HISS": 0.0}, "Marcus's_barrier_eV": {"HSE06": 0.06, "DD-r²SCAN": 0.01, "HISS": 0.02, "r²SCAN": 0.15}, "absorbed_light_that_frees_the_carrier_eV": {"HSE06": 2.31, "DD-r²SCAN": 2.76, "HISS": 2.9, "r²SCAN": 1.29}, "doubts_on_the_cross_section": "A value over 1.2e-14 cm² passes what s-wave scattering allows at 300 K, so it only shows that the capture is very fast.", "direct_multiphonon_cross_section_at_300_K_cm²": {"HSE06": 1.2e-13, "DD-r²SCAN": 3.1e-13, "HISS": 3.1e-13, "r²SCAN": 4.2e-15}, "its_range_among_the_hybrids_in_decades": 0.4, "in_HSE06": {"coupling_eV_per_u½Å": 0.027, "coupling_taken_at": "La_Hf(0)", "Sommerfeld_factor_at_300_K": 10.0, "coefficient_at_300_K_cm³_per_s": 7.8e-07, "cross_section_cm²": {"150 K": 2.3e-13, "450 K": 8.6e-14}, "its_activation_energy_near_300_K_eV": -0.02}}, "agreement_between_methods": {"the_level_lies": {"in the gap's lower half": "HSE06, DD-r²SCAN, HISS and r²SCAN"}, "the_lower_barrier_on_the_curves_is": {"the hole's": "HSE06, DD-r²SCAN, HISS and r²SCAN"}, "the_electron's_capture_is": {"inverted": "HSE06, DD-r²SCAN, HISS and r²SCAN"}, "the_hole's_capture_is": {"not inverted": "HSE06, DD-r²SCAN, HISS and r²SCAN"}, "range_of_λ_among_the_hybrids_as_percent_of_its_mean": 14}, "atoms_in_HSE06": {"orbital_that_takes_the_carrier": "By Löwdin's projections at x = 0.5 and one k-point, which can make like atoms differ, it has 42% on O2 (mostly p), 29% on O8 (mostly p) and 6% on La1 (mostly p), and 10% on the half of the atoms that is furthest from the defect.", "bonds_and_near_distances_that_change_most_Å_from_0_to_-1": ["O2–O8 2.07 → 2.40", "O8–Hf3 2.191 → 2.069", "O2–La1 2.312 → 2.214", "O10–Hf2 2.143 → 2.236", "Hf2–O2 2.091 → 2.008", "Hf1–O11 2.042 → 2.117", "O2–Hf1 2.099 → 2.037"], "columns": "atom | place at x = 0, in Å from the defect's middle | move to x = 1, in Å | moments at x = 0 and 1, in μB | Bader charges likewise", "nearest_atoms": ["La1 | 0.00 0.00 0.00 | 0.01 -0.04 0.01 | 0.05 0.00 | 2.20 2.18", "O1 | -1.40 -1.22 1.34 | -0.01 -0.02 0.02 | 0.00 0.00 | -1.38 -1.38", "O2 | -0.81 2.02 -0.79 | -0.04 -0.21 -0.07 | 0.49 0.00 | -1.04 -1.36", "O3 | 1.97 0.96 -0.84 | 0.02 -0.01 0.00 | 0.00 0.00 | -1.37 -1.37", "O4 | 0.70 0.92 2.06 | 0.01 -0.01 0.02 | 0.00 0.00 | -1.36 -1.37", "O5 | -1.58 -1.22 -1.36 | -0.02 -0.03 0.01 | 0.00 0.00 | -1.39 -1.39", "O6 | 1.26 -1.58 -1.35 | 0.01 -0.02 -0.01 | 0.00 0.00 | -1.39 -1.40", "O7 | 1.37 -1.52 1.31 | 0.03 -0.04 0.03 | 0.02 0.00 | -1.38 -1.39", "Hf1 | -2.65 2.60 0.04 | 0.11 0.03 -0.10 | 0.00 0.00 | 2.77 2.77", "Hf2 | -0.18 2.62 -2.69 | -0.07 -0.01 0.09 | 0.00 0.00 | 2.75 2.76", "O8 | -1.47 3.93 -1.26 | -0.02 0.15 -0.05 | 0.36 0.00 | -1.16 -1.39", "O9 | 4.54 1.60 -0.72 | 0.00 0.01 0.01 | 0.00 0.00 | -1.38 -1.38", "O10 | 1.35 3.55 -3.86 | 0.00 0.01 0.02 | 0.00 0.00 | -1.40 -1.40", "O11 | -3.94 3.57 1.28 | 0.03 -0.02 -0.03 | 0.00 0.00 | -1.39 -1.40", "Hf3 | -2.90 4.93 -2.57 | 0.02 0.00 0.00 | 0.02 0.00 | 2.77 2.77"]}, "curves_in_HSE06": {"columns": "x | Q in u½Å | the cell's energy in eV above its own minimum, of La_Hf(0) | of La_Hf(-1). Brackets mark a point that the curve leaves out, as one charge's electrons are changing their state there or before it, and a dash one that wasn't obtained.", "points": ["-1.43 | -4.63 | 2.614 | (7.941)", "-1.08 | -3.49 | 1.418 | 5.804", "-0.73 | -2.37 | 0.620 | 3.957", "-0.39 | -1.26 | 0.164 | 2.480", "0.00 | 0.00 | 0.000 | 1.253", "0.25 | 0.81 | 0.060 | 0.694", "0.50 | 1.61 | 0.222 | 0.304", "0.75 | 2.42 | 0.452 | 0.075", "1.00 | 3.23 | (0.658) | 0.000", "1.34 | 4.33 | (0.832) | 0.136", "1.72 | 5.55 | – | 0.596", "2.10 | 6.79 | – | 1.398", "2.51 | 8.10 | – | 2.599"]}, "host_crystal": {"primitive_cell_Å": ["0.0000 5.0301 0.0000", "0.0000 0.0000 5.0588", "5.2461 0.0000 0.0000"], "supercell_matrix": [[-2, 1, -1], [1, -2, -1], [-1, -2, 1]], "nearest_image_Å": 12.4, "means_over_directions_in_r²SCAN": {"optical_permittivity": 4.71, "static_permittivity": 21.6, "mean_longitudinal_optical_phonon_meV": 81}, "masses_of_one_band_and_valley_in_HSE06": {"electron": {"density_of_states": 1.9, "harmonic_mean": 1.8}, "hole": {"density_of_states": 3.5, "harmonic_mean": 1.9}}}, "notes_on_the_results": {"notes_with_values_in_HSE06_unless_they_name_another_method": ["The search for starts, in HSE06 or r²SCAN, met a state a little under its own lowest La_Hf(0), at this charge or another, in which the host had rearranged further or another defect had formed. That state wasn't taken as a start."]}, "run_times": ["HSE06 relaxation and search for lower electronic states in our DFT code, 3 runs (144 atoms): 28 to 31 s each on one H100.", "HSE06 in our DFT code: both charges' relaxations, the points of both curves, and the searches for lower electronic states (144 atoms): 219 s on one H100.", "HSE06 relaxation of the perfect supercell, and band edges in the primitive cell, in our DFT code (144 atoms): 20 s on one H200.", "HSE06 electron–phonon couplings with the band edges in our DFT code (144 atoms): 196 s on one H100.", "DD-r²SCAN in our DFT code: both charges' relaxations, the points of both curves, and the searches for lower electronic states (144 atoms): 272 s on one H100.", "DD-r²SCAN relaxation of the perfect supercell, and band edges in the primitive cell, in our DFT code (144 atoms): 23 s on one H200.", "HISS in our DFT code: both charges' relaxations, the points of both curves, and the searches for lower electronic states (144 atoms): 271 s on one H100.", "HISS relaxation of the perfect supercell, and band edges in the primitive cell, in our DFT code (144 atoms): 46 s on one H200.", "r²SCAN in our DFT code: both charges' relaxations, the points of both curves, and the searches for lower electronic states (144 atoms): 1,123 s on 32 vCPUs (AMD EPYC 9755).", "r²SCAN relaxation of the perfect supercell, and band edges in the primitive cell, in our DFT code (144 atoms): 34 s on 32 vCPUs (AMD EPYC)."]}